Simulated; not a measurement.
{"formula": "InAlSb2", "space_group": "R3m", "property": "point defect", "of": {"defect": "C on Sb's site", "site": ["Sb", "3a", 0, 0, 0.6199]}, "method": {"name": "r²SCAN+rVV10 supercell at one k-point, searched from several starting structures in PBEsol, corrected for its size, and set against HSE06's band edges", "program": "VASP 6.6.1, with our DFT code for the band edges and the permittivity, and pydefect 0.10.1 for the correction", "known_error": "Twenty-four acceptors' levels were 0.26 eV from measured ones on average, and mostly too deep; formation energies were 0.5 eV off for Schottky and Frenkel pairs, nearly all in halides, and a like calculation of neutral oxygen vacancies was 0.8 eV off."}, "notes": ["Only the nearest neighbours are listed, so longer bonds may be left out.", "The remaining notes are on the crystal's structure and ground state.", "Without spin–orbit coupling, a narrow gap in r²SCAN+rVV10 of a compound of Sb, Te, Hg or Tl can be too wide as well as too narrow.", "With spin–orbit coupling a gap in r²SCAN+rVV10 is usually too narrow, so it needn't be nearer the real one than the gap without."], "caution": "Some of these results are doubtful; see the notes after them.", "values": {"host_band_gap_eV": 1.16, "stable_charges": [0, -1], "transition_levels": [{"charges": "0/-1", "above_valence_band_eV": 0.03, "below_conduction_band_eV": 1.13, "kind": "shallow acceptor"}], "formation_energy_with_fermi_level_at_valence_band_top_eV": {"0": 2.52, "-1": 2.54}, "formation_energy_with_fermi_level_in_mid_gap_eV": 1.96, "growth_for_these_energies": {"favours_the_defect": "most", "chemical_potentials_from_elements_at_0_K_eV": {"C": 0.0, "Sb": -0.08}, "in_equilibrium_with": ["the phases into which the crystal would decompose, in its place", "elemental C", "solid AlSb from the Materials Project", "solid Al₄C₃ from the Materials Project"]}}, "structure": {"cell": {"a": 4.48, "c": 21.959}, "sites": [["In", "3a", 0, 0, 0], ["Al", "3a", 0, 0, 0.4989], ["Sb", "3a", 0, 0, 0.1285], ["Sb", "3a", 0, 0, 0.6199]], "relaxed_in": "r²SCAN+rVV10", "starting_structure": "a calculated one from the Alexandria database"}, "ground_state": {"method": "r²SCAN+rVV10", "program": "our DFT code", "energy_above_hull_meV_per_atom": 15, "magnetic_order": "none"}, "notes_on_the_results": {"notes": ["Charges from +1 to −1 were calculated, in a supercell of 48 atoms whose images lie 11.9 Å apart. There, at one mean-value k-point, away from Γ, VASP relaxed nine defect structures with PBEsol, and then, with r²SCAN+rVV10, the best at each charge that the defect held. A relaxation stops, often at its first step in the second functional, once it is predicted to gain under 4 meV more in the first or 8 meV in the second, and that gain is counted. One that runs out of steps may have up to 50 meV left. The size correction (after Kumagai and Oba) uses a static permittivity of 13.6 to 13.7 by axis. Of two sites it is on the one that is lowest at a charge of −1, by 0.13 eV in PBEsol. Its other charges were started only there, and on another site its levels may differ.", "Aligned by the mean electrostatic potential, HSE06's valence-band top lies 0.16 eV below r²SCAN+rVV10's, and its conduction-band bottom 0.07 eV above r²SCAN+rVV10's, whose gap is 0.93 eV with the supercell's settings. These values leave out spin–orbit coupling, which narrows the ground state's gap by 0.22 eV. Unless it is said below, a deep level stays put while those edges move, so its depth changes by that edge's shift.", "The level (0/−1) is shallow: no deeper state of its hole was found by a search that began in PBEsol, and a hydrogen-like model with a calculated band mass of 0.38 free-electron masses binds it by roughly 0.027 eV.", "At a charge of −1, it has 1 Al at 1.98 Å and 3 In at 2.26 Å, where Sb had 1 Al at 2.66 Å and 3 In at 2.78 Å.", "These energies put the crystal 14 meV per atom above its competing phases of other formulas, which is within the functional's error, so it is taken as level with them, which narrows the chemical potentials' range or fixes them.", "The remaining notes are on the crystal's structure and ground state.", "The crystal lies 15 meV per atom above another structure of this formula, one from Alexandria in space group I-42d."]}, "run_times": {"this_property": ["Our DFT code, r²SCAN single point, 2 runs (4 atoms): 4 s (108 k-points) and 7 s (338 k-points) on 4 vCPUs (AMD EPYC).", "Our DFT code, r²SCAN single point with band energies, 3 runs (4 atoms, 196 k-points): from 6 s (bands at 3 k-points) to 10 s (bands at 98 k-points) on 4 vCPUs (AMD EPYC), summing to 25 s.", "Our DFT code, HSE06 single point (4 atoms, 108 k-points): 15 s on 16 vCPUs (AMD EPYC).", "Our DFT code, r²SCAN DFPT Γ-point phonons, permittivity and Born charges with their ground state (4 atoms, 196 k-points, 9×9×9 k-mesh for the density and further k-points of its own for the field's response): 57 s on 16 vCPUs (AMD EPYC).", "pydefect, finite-size charge corrections, 8 runs: 2 to 3 s each on 4 vCPUs (Intel Xeon), summing to 18 s.", "Its runs, timed or not, include those on the perfect crystal, and any on an element, but not those behind its hull of competing phases."]}}